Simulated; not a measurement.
{"formula": "SnO2", "space_group": "P4_2/mnm", "property": "the electronic and static permittivities, Born charges and optical vibrations at Γ", "method": {"name": "a repeat of the dielectric response, starting from the crystal as relaxed in r²SCAN", "program": "VASP 6.6.1", "run_in": "r²SCAN", "the_first_calculation_was_run_in": "r²SCAN", "as_run": ["VASP calculated the response to a field from finite fields, and the vibrations at Γ from displacements in r²SCAN, for the crystal as our DFT code relaxed it."], "by_quantity": ["birefringence: r²SCAN, of the electrons alone, at long wavelengths; in size", "refractive index: r²SCAN, of the electrons alone, at long wavelengths"], "the_first_calculation_in_general": "Perturbation theory gives the electronic permittivity and, except in most magnets, the Born charges. Where it can't take the ground state's functional, another stands in. Harmonic vibrations give the ions' part. Against measurements, r²SCAN's electronic permittivity was typically 5% off (HSE06's 2%), at worst 31% high or 66% low, and the top frequency 3%. Across 120 crystals, r²SCAN's static permittivity was typically 4% off below 20, and 21% above. Our DFT code gives the electrons' response and force constants. A repeat uses VASP. Our own scripts take slopes where runs give only forces or Berry phases, impose symmetry and sum rules, find the modes, and apply Gonze and Lee's formulas.", "caveats": ["VASP's response to a field is on a fixed k-mesh, and unlike our DFT code's has no test of its own error."]}, "notes": ["VASP calculated the response to a field from finite fields, and the vibrations at Γ from displacements in r²SCAN, for the crystal as our DFT code relaxed it.", "VASP's response to a field is on a fixed k-mesh, and unlike our DFT code's has no test of its own error. We set its finite fields up to 2.5 times as strong as those from which VASP warns of tunnelling."], "values": {"electronic_permittivity": 4.11, "static_permittivity": 11.2, "refractive_index": 2.028, "birefringence": 0.086, "lowest_optical_vibration_at_Γ_in_cm⁻¹": 118, "highest_vibration_at_Γ_without_the_longitudinal_shift_in_cm⁻¹": 763, "highest_vibration_at_Γ_with_the_longitudinal_shift_in_cm⁻¹": 763}, "structure": {"cell": {"a": 4.76, "c": 3.201}, "sites": [["Sn", "2a", 0, 0, 0], ["O", "4f", 0.3059, 0.3059, 0]], "relaxed_in": "r²SCAN", "starting_structure": "a measured one from the Crystallography Open Database"}, "notes_on_the_results": {"notes": ["Electronic permittivity ε∞, with the ions held: 4.00 in the plane of a and b and 4.35 along c, with a mean of 4.11. Well below the gap and above the vibrations, the mean gives a refractive index of 2.028, and the birefringence is 0.086, with the higher index for a field along c.", "Born charges in e, as means over directions: Sn +4.27 (principal values +3.70, +4.52 and +4.58), O −2.13 (principal values −2.78, −2.26 and −1.36).", "Static permittivity, with the ions free and the cell held: 12.0 in the plane of a and b and 9.56 along c, with a mean of 11.2. Of the 7.06 that the ions add to the mean, 3.32 comes from the vibration at 240 cm⁻¹ (kinetic energy 74% O and 26% Sn), 1.74 from that at 460 cm⁻¹ (79% O and 21% Sn) and 1.16 from that at 598 cm⁻¹ (93% O). The polar vibrations' mean frequency, weighted by what each adds and taken over inverse squares, is 298 cm⁻¹.", "Optical vibrations at Γ, without the longitudinal shift, in cm⁻¹: 118, 151, 240* (×2), 284* (×2), 372, 460*, 467 (×2), 563, 598* (×2), 626, 763. Those marked * are infrared-active. The lowest one's kinetic energy is 100% O, and the highest one's 100% O. With the field that a long polar wave brings, the polar vibrations reach 743 cm⁻¹ at most, so the highest frequency is still the 763 of one that isn't polar."]}, "run_times": {"this_calculation": ["VASP, r²SCAN finite-field permittivity and Born charges with their ground state (6 atoms, 324 k-points): 15 min on 16 vCPUs (AMD EPYC).", "VASP, r²SCAN forces in one displaced cell for Γ phonons, 5 runs (6 atoms, 192 k-points): 30 to 70 s each on 16 vCPUs, summing to 4.2 min.", "Together these used 5.1 vCPU-hours."]}}